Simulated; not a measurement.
{"fragment": "Al(CH2CHCH2)(C2H5)2", "formula": "AlC7H15", "face": "NiAl(110)", "about": "Part of a network of reactions for the thermal atomic layer deposition of NiAl on itself. The slab was cut from the crystal at rev-vdW-DF2's lattice (a = 2.881 Å), and is 6.2 Å thick, with its lowest 50% of atoms held and Al and Ni outermost. In rev-vdW-DF2 it had the lowest surface energy of 8 endings of 5 low-index faces that aren't polar, each in its smallest cell, at chemical potentials midway between those of the film's equilibria with its two neighbouring solids. In rev-vdW-DF2's tests of this slab with Cl, CO and an adatom, a finer k-mesh than the energies' moved an energy of adsorption by up to 0.02 eV (1.2%), a wider cell (where the site was the same) by 0.01 eV (1.1%), and more held layers by 0.04 eV (2.9%), where the percentages are of those energies' mean size.", "method": "Plane-wave PAW DFT. rev-vdW-DF2 made the structures and vibrations, from starts that learned potentials proposed, and r²SCAN+rVV10, optB88-vdW and RPBE are single points on those structures. optB88-vdW is close kin to rev-vdW-DF2, so their agreement shows little, and RPBE has no dispersion, so it binds large fragments too weakly. A star marks what is adsorbed. Each fragment is alone in its cell on a clean face, where a film that grows is crowded and rough. Energies are electronic, with no zero-point energy unless they say so. The slab is Al32Ni32, with its lowest 32 atoms held, in a cell of 0.94 nm² by 25 Å, with a dipole correction. Its k-mesh is 2×2 shifted for structures and 3×3 for energies, which are extrapolated from a Gaussian smearing of 0.2 eV. Each energy had a search for lower electronic states. rev-vdW-DF2's also tested for a magnet, and the other methods have spin only where it found one. Free molecules and solids were relaxed in rev-vdW-DF2 too, in cells and meshes of their own, and each method has one cutoff for them and the slab. Atoms count as bonded within 1.22 times the sum of their covalent radii plus 0.1 Å, and hollows of different stacking aren't told apart. Wavenumbers are with the slab held still, so by the reduced mass the stretch of a bond to one of its atoms is too low, by up to about half where that atom is much the lighter.", "search": "The learned potential PET-MAD relaxed 112 starts, which were made by docking it at random sites. It then tried 96 changes to the lowest. Another learned potential relaxed 144 more starts. DFT relaxed 5 of the proposed structures.", "known_errors": ["Against 9 binding energies of H, O and small molecules on Ru, Rh and Ir, derived from measurements, the mean absolute error was 0.33 eV (29% of the mean size) in rev-vdW-DF2, 0.49 (43%) in r²SCAN+rVV10, 0.33 (29%) in optB88-vdW and 0.29 (25%) in RPBE. In rev-vdW-DF2, all of them were too strong. RPBE's error is mostly that of NH₃ and two alkanes, which it binds too weakly or not at all. In rev-vdW-DF2, 7 differences between them of over 0.2 eV (0.61 on average) were 25% off, and 100% had the right sign. So rev-vdW-DF2 missed our pass mark (0.2 eV and 25%, with differences under 50% off and 85% right in sign). Trends between faces are barely tested. No measured case had a halogen, a precursor or a large ligand, or was on Mo or a compound.", "In all 26 whole reactions that were checked against tabulated enthalpies (of metal halides, carbonyls and RuO₄), all four methods put the way from the gaseous precursor to the film too far uphill, by a mean 1.6 to 1.9 eV a molecule (47% to 57% of the mean size). Their spread doesn't show this error, and how it's shared among the steps is unknown.", "A random 75 early fragments were searched again, about three times as hard and from another seed. In rev-vdW-DF2 that found a state over 0.1 eV lower (3% of a mean formation energy) in 6 of them, by at most 0.8 eV. The larger ones among them had had about 50 to 65 starts on PET-MAD, where later ones have 112."], "first_starts_that_became_something_else_on_PET-MAD": {"Al(C2H5)2* + CH2CHCH2*": 1, "Al(CH2CHCH2)(C2H5)* + C2H5*": 1}, "adsorption_energy_eV": {"reaction": "Al(CH2CHCH2)(C2H5)2(g) → Al(CH2CHCH2)(C2H5)2*", "rev-vdW-DF2": -1.49, "r²SCAN+rVV10": -1.72, "optB88-vdW": -1.48, "RPBE": 0.12, "range": "1.84 eV, 153% of their mean size (0.24 eV without RPBE)", "signs": "differ, but only by RPBE's"}, "formation_energy_eV": {"reaction": "Al(solid) + 7 CH4(g) → Al(CH2CHCH2)(C2H5)2* + 6.5 H2(g)", "rev-vdW-DF2": 4.67, "r²SCAN+rVV10": 5.07, "optB88-vdW": 4.46, "RPBE": 7.07, "range": "2.61 eV, 49% of their mean size (0.61 eV without RPBE)", "signs": "agree"}, "desorption": {"about": "Whole, by detailed balance with an ideal gas, assuming that every collision sticks with no barrier, on 15 sites a nm². It may react sooner. The adsorbate's atoms vibrate harmonically on a rigid slab, with imaginary modes and those under 50 cm⁻¹ raised to that, which understates the entropy of what is loosely bound.", "°C": [200, 300, 400], "rev-vdW-DF2_zero_point_change_on_adsorbing_eV": -0.02, "free_energy_of_adsorption_at_10_Pa_eV": {"rev-vdW-DF2": [-0.07, 0.22, 0.51], "r²SCAN+rVV10": [-0.31, -0.02, 0.27], "optB88-vdW": [-0.07, 0.23, 0.52]}, "log10_rate_constant_per_s": {"rev-vdW-DF2": [3.1, 5.7, 7.6], "r²SCAN+rVV10": [0.5, 3.7, 5.8], "optB88-vdW": [3.2, 5.8, 7.7], "range": [2.7, 2.1, 1.9]}, "unbound_at_this_structure_or_too_weakly_bound_for_a_rate_in": ["RPBE"]}, "in_rev-vdW-DF2": {"bonded": "Al to 1 Al and 1 Ni; C to 1 Ni (×2); C to 1 Al", "bonds_to_the_slab_Å": {"Al1–Ni(s)": [2.42], "Al1–Al(s)": [2.79], "C16–Ni(s)": [2.09], "C19–Ni(s)": [2.16], "C21–Al(s)": [2.17]}, "own_bonds_Å": {"Al1–C2": 2.01, "C2–C5": 1.53, "Al1–C9": 2.01, "C9–C12": 1.54, "C16–C19": 1.41, "Al1–C21": 2.42, "C19–C21": 1.49}, "bader_charge_e": -0.3, "bader_charges_e": {"Al1": 2.08, "C2": -0.62, "C5": 0.02, "C9": -0.64, "C12": 0.02, "C16": -0.17, "C19": -0.13, "C21": -0.67}, "work_function_eV": {"clean": 4.89, "with_it": 4.35}, "d_band_centre_of_the_bonded_atoms_when_clean_eV": -1.53, "largest_move_of_a_slab_atom_Å": 0.24, "wavenumbers_cm-1": "38 54 67 76 79 90 102 119 149 157 178 188 224 237 251 273 285 344 411 470 511 550 588 594 631 733 878 888 893 900 921 925 934 980 983 996 1074 1150 1161 1165 1196 1202 1208 1321 1351 1355 1370 1386 1395 1428 1435 1439 1444 1450 2862 2872 2874 2880 2895 2907 2911 2935 2950 2959 2960 2976 2985 2991 3063", "poses_and_their_eV_above_it_on_the_structures_mesh": [["Al to 1 Al and 1 Ni; C to 1 Ni (×2); C to 1 Al", 0.0], ["Al to 2 Al and 2 Ni; C to 1 Ni (×3)", 0.05], ["Al to 1 Al and 1 Ni; C to 1 Ni (×2); C to 1 Al", 0.15], ["Al to 2 Al and 1 Ni; C to 1 Al; C to 1 Ni (×2)", 0.21], ["Al to 1 Al and 1 Ni; C to 1 Ni", 0.27]], "structure_Å": "Al1 0.00 0.00 2.17; C2 1.51 0.85 3.19; H3 2.50 0.67 2.73; H4 1.53 0.31 4.16; C5 1.30 2.35 3.43; H6 2.09 2.79 4.07; H7 1.32 2.91 2.48; H8 0.34 2.56 3.92; C9 -1.65 -0.21 3.30; H10 -2.46 0.39 2.86; H11 -1.42 0.29 4.26; C12 -2.16 -1.63 3.57; H13 -2.35 -2.18 2.63; H14 -3.11 -1.63 4.14; H15 -1.44 -2.23 4.15; C16 2.10 -4.50 2.05; H17 3.06 -4.11 2.39; H18 1.91 -5.54 2.35; C19 0.99 -3.62 2.04; H20 0.01 -4.05 2.26; C21 1.11 -2.15 2.26; H22 0.48 -1.90 3.14; H23 2.15 -1.85 2.46; Al(s) 0.81 -1.74 0.15; Ni(s) -0.07 0.58 -0.18; Ni(s) 1.61 -4.18 0.05"}, "run_times": ["a search for a fragment's poses with the learned potential PET-MAD (87 atoms): 775 s on 16 vCPUs (Intel Xeon).", "relaxations with a learned potential, and not DFT (87 atoms): 45 s on one shared H100.", "rev-vdW-DF2 relaxation of a slab, 6 runs (64 to 87 atoms): 23 to 202 s each on 16 vCPUs (AMD EPYC).", "rev-vdW-DF2 single point on a slab, with a search for lower electronic states, 4 runs (64 to 87 atoms): 12 to 202 s each on 16 vCPUs (AMD EPYC).", "r²SCAN+rVV10 single point on a slab, with a search for lower electronic states, 2 runs (64 to 87 atoms): 68 to 119 s each on 16 vCPUs (AMD EPYC).", "optB88-vdW single point on a slab, with a search for lower electronic states, 2 runs (64 to 87 atoms): 25 to 47 s each on 16 vCPUs (AMD EPYC).", "RPBE single point on a slab, with a search for lower electronic states, 2 runs (64 to 87 atoms): 17 to 34 s each on 16 vCPUs (AMD EPYC).", "rev-vdW-DF2 force constants of an adsorbate by finite differences in the DFT code, 4 runs (87 atoms): 338 to 433 s each on 16 vCPUs (AMD EPYC)."]}